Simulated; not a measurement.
{"formula": "K2PtAs2", "space_group": "Cmcm", "property": "Bader charges", "method": {"name": "r²SCAN+rVV10, with Bader's analysis of the density", "program": "our DFT code", "known_error": "In our tests on over 100 crystals, our DFT code's and VASP's mean charges of an element differed by 0.01 e in the median, and by about 0.3 e at most, in perchlorates, where our DFT code's match a calculation with all the electrons."}, "notes": ["A Bader charge is not an oxidation state: in a salt it's usually smaller, and in an alloy it also counts how the atoms share the space.", "Our own script averages the atoms' charges, and gives any maximum of the density on a bond between two like atoms of a non-metal or metalloid to those atoms.", "The values leave out spin–orbit coupling."], "caution": "The crystal's structure or ground state is in some doubt; see the notes after the results.", "values": {"mean_charges_e": {"K": 0.78, "Pt": -0.55, "As": -0.5}, "mean_basin_volumes_Å3": {"K": 22.3, "Pt": 24.7, "As": 33.6}}, "structure": {"cell": {"a": 6.339, "b": 14.304, "c": 6.02}, "sites": [["K", "4c", 0, 0.203, 0.25], ["K", "4c", 0, 0.5806, 0.25], ["Pt", "4a", 0, 0, 0], ["As", "8g", 0.1913, 0.888, 0.25]], "relaxed_in": "r²SCAN+rVV10", "starting_structure": "a calculated one from the Materials Project"}, "ground_state": {"method": "r²SCAN+rVV10", "program": "our DFT code", "energy_above_hull_meV_per_atom": 8, "magnetic_order": "none"}, "notes_on_the_results": {"notes": ["The remaining notes are on the crystal's structure and ground state.", "In r²SCAN+rVV10, a gap as narrow as this crystal's is often half the real one, or less."]}, "run_times": {"this_property": ["Our DFT code, r²SCAN+rVV10 single point with Bader charges (10 atoms, 144 k-points): 26 s on 4 vCPUs (AMD EPYC)."]}}